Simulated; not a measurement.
{"formula": "SnNS", "space_group": "P2_1/c", "property": "Bader charges", "method": {"name": "r²SCAN+rVV10, with Bader's analysis of the density", "program": "our DFT code", "known_error": "In our tests on over 100 crystals, our DFT code's and VASP's mean charges of an element differed by 0.01 e in the median, and by about 0.3 e at most, in perchlorates, where our DFT code's match a calculation with all the electrons."}, "notes": ["A Bader charge is not an oxidation state: in a salt it's usually smaller, and in an alloy it also counts how the atoms share the space.", "Our own script averages the atoms' charges, and gives any maximum of the density on a bond between two like atoms of a non-metal or metalloid to those atoms.", "The values leave out spin–orbit coupling.", "The remaining notes are on the crystal's structure and ground state.", "The gap in r²SCAN+rVV10 is typically 20 to 30% too narrow, by our tests."], "values": {"mean_charges_e": {"Sn": 1.07, "N": -0.03, "S": -1.04}, "mean_basin_volumes_Å3": {"Sn": 26.9, "N": 19.4, "S": 27.1}}, "structure": {"cell": {"a": 9.331, "b": 4.037, "c": 8.149, "beta": 102.59}, "sites": [["Sn", "4e", 0.1607, 0.2479, 0.1648], ["N", "4e", 0.514, 0.0841, 0.0539], ["S", "4e", 0.1194, 0.7498, 0.4046]], "relaxed_in": "r²SCAN+rVV10", "starting_structure": "a calculated one from the Alexandria database"}, "ground_state": {"method": "r²SCAN+rVV10", "program": "our DFT code", "energy_above_hull_meV_per_atom": 65, "magnetic_order": "none"}, "run_times": {"this_property": ["Our DFT code, r²SCAN+rVV10 single point with Bader charges (12 atoms, 120 k-points): 12 s on 16 vCPUs (AMD EPYC)."]}}